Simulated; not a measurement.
{"formula": "SmMo6S8", "space_group": "R-3", "property": "surface energy and work function", "of": {"face": "(0 1 -1 2)", "termination": "half a plane of S, with Mo at 0.73 Å beneath it as cut"}, "method": {"name": "r²SCAN on a slab", "program": "our DFT code", "known_error": "In our r²SCAN tests, work functions were 0.2 eV too low on average and up to 0.7 (37 faces of 16 crystals), and five elements' mean surface energies within 21% of measurement; compounds' are untested."}, "notes": ["The surface stress is rough: in our test on one face of a metal, it went from 0.8 to 1.9 N/m with the mesh and the thickness.", "The cut leaves half of one plane on each side, and a face that ends in a whole plane can have very different values.", "The slab is bare and stoichiometric. A learned potential (PET-OMat) chose its cut and starting positions, from which r²SCAN relaxed it. A reconstruction may have been missed, and no other thickness was tried.", "The remaining notes are on the crystal's structure and ground state.", "Sm is calculated as trivalent, with its 4f electrons held in the core, so their moment and levels are left out. Its PAW file is pslibrary's, regenerated with an added f projector that was set by agreement with VASP."], "structure": {"cell": {"a": 9.147, "c": 11.426}, "sites": [["Sm", "3a", 0, 0, 0], ["Mo", "18f", 0.0168, 0.1749, 0.4033], ["S", "6c", 0, 0, 0.2412], ["S", "18f", 0.0001, 0.6232, 0.7492]], "relaxed_in": "r²SCAN", "starting_structure": "a calculated one from the Materials Project", "slab": {"atoms": 45, "thickness_A": 13.9, "surface_cell": {"a": 6.51, "b": 9.15, "gamma": 90.0}}}, "values": {"surface_energy_J_per_m2": 0.73, "work_function_eV": 5.13, "tensile_surface_stress_averaged_over_directions_N_per_m": 0.9, "outer_atoms_move_out_from_slab_middle_A": {"S": 0.07}}, "ground_state": {"method": "r²SCAN", "program": "our DFT code", "energy_above_hull_meV_per_atom": 0, "magnetic_order_without_4f_moments": "none"}, "notes_on_the_results": {"notes": ["The cut breaks 6.7 Mo–S (2.60 Å), 6.7 Sm–S (2.76 to 3.02 Å) and 3.4 Mo–Mo (3.24 Å) bonds per nm², for the two new faces together.", "The remaining notes are on the crystal's structure and ground state.", "The ground state's Fermi level lies about 0.2 eV below a gap of about 1.0 eV, with 1 hole between them for every 15 atoms."]}, "run_times": {"this_property": ["The learned potential PET-OMat, first guess at the structure, which DFT may not use (15 atoms): 15 s on 4 vCPUs (Intel Xeon).", "The learned potential PET-OMat, screening and relaxations of candidate slabs, 3 runs (at most 112 atoms): from 66 s (1 face) to 4.7 min (15 faces) on 16 vCPUs (AMD EPYC), summing to 6.9 min.", "Our DFT code, r²SCAN relaxation in a fixed cell, 3 runs (cell with vacuum): from 5 s (45 atoms, 24 k-points, 6 steps) to 9 s (60 atoms, 16 k-points, 13 steps) on one H100 GPU, summing to 19 s.", "Our DFT code, r²SCAN single point, 2 runs (cell with vacuum): 47 s (45 atoms, 54 k-points) and 1.8 min (60 atoms, 36 k-points) on 16 vCPUs (AMD EPYC).", "Our DFT code, r²SCAN single point, 4 runs: from 4 s (15 atoms, 756 k-points) to 5 s (30 atoms, 360 k-points) on one H100 GPU, summing to 18 s.", "Together these used 2.5 vCPU-hours and 37 s of an H100.", "These runs were for 3 cuts of its faces together."]}}